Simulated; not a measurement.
{"formula": "Ti6CrGa2", "space_group": "P-62m", "property": "magnetic ground state among collinear orders", "method": {"name": "r²SCAN", "program": "dft", "known_error": "On metals of V to Ni other than oxides and halides in our tests, it told rightly whether a magnet has a net moment or is an antiferromagnet in 82 of 96, made strong magnets' net moments 14% too large on average, and gave moments to 13 of 22 that have no magnetic order. Its competing phases and elements may have used any of our builds. Put on one zero, their energies agreed within 0.13 meV per atom in nine of ten, but about one magnetic run in fifty ended in another state."}, "notes": ["The moments are spins alone, and a site's is that within a sphere whose radius is about 0.4 of its atom's shortest bond.", "A label such as Ti1 counts that element's sites, in the structure's order.", "r²SCAN puts the magnetic metals Cr, Fe and Co too low in energy beside many of their compounds, so one that has been made can seem unstable, most of all where that element is among its competing phases.", "Plain r²SCAN's moments in the antiferromagnetic metals that we tested were about right where the measured ones are large, but 1 to 2 μB too high where those are about 2 μB or less. Plain r²SCAN also gives moments, small or large, to many metals that have no magnetic order."], "caution": "Some of these results are doubtful; see the notes after them.", "values": {"magnetic_order": "antiferromagnetic", "kind_of_order_is_decided_in_this_method": true, "net_moment_μB_per_formula_unit": 0.0, "site_moments_μB": {"Ti1": [0.86, -0.86, 0.74, -0.74], "Cr": [2.26, -2.26]}, "list_of_orders": [{"order": "the ground state's order (spins opposed in all of the Cr–Ti1 pairs at 2.84 Å and 2/3 of the Ti1–Ti1 pairs at 3.94 Å)", "energy_meV_per_magnetic_atom": -329}, {"order": "spins opposed in all of the Cr–Ti1 pairs at 2.84 Å and none of the Ti1–Ti1 pairs at 3.94 Å (0.4 μB on only half of the Ti)", "energy_meV_per_magnetic_atom": -150}, {"order": "spins opposed in all of the Cr–Ti2 pairs at 2.51 Å, all of the Cr–Ti1 pairs at 2.84 Å, 2/3 of the Ti1–Ti2 pairs at 3.01 Å and 2/3 of the Ti1–Ti1 pairs at 3.94 Å (1.6 μB on Cr)", "energy_meV_per_magnetic_atom": -38}, {"order": "spins opposed in all of the Cr–Ti2 pairs at 2.51 Å, all of the Cr–Ti1 pairs at 2.84 Å, none of the Ti1–Ti2 pairs at 3.01 Å and none of the Ti1–Ti1 pairs at 3.94 Å (1.3 μB on Cr)", "energy_meV_per_magnetic_atom": 0}]}, "structure": {"cell": {"a": 7.34, "c": 3.177}, "sites": [["Ti", "3f", 0.3874, 0, 0], ["Ti", "3g", 0.7357, 0, 0.5], ["Cr", "1a", 0, 0, 0], ["Ga", "2d", "1/3", "2/3", 0.5]], "relaxed_in": "r²SCAN", "starting_structure": "a calculated one from the Alexandria database"}, "ground_state": {"method": "r²SCAN", "program": "dft", "energy_above_hull_meV_per_atom": 71}, "notes_on_the_results": {"notes": ["By their coarse meshes of k-points, the list's energies can be several meV off.", "Spins are opposed in all of the Cr–Cr pairs at 3.18 Å. The spins form alternating (101) layers, 2.8 Å apart.", "This is the lowest state found from 20 collinear starts. The list's distances and energies, per Cr, are from rougher runs with fewer k-points, on one structure close to the final one. With the two compared states relaxed and with the full k-points, this state lies 230 meV per Cr below parallel spins.", "In its magnetic order, a distortion shifts atoms by up to 0.01 Å, which is averaged out in the structure that is given.", "In the relaxed state with parallel spins, an ion's moment is under half of its size here, so that difference isn't a coupling of the spins."]}}